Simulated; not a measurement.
{"formula": "TlSrTaS4", "space_group": "P2_1/m", "property": "band gap", "method": {"name": "HSE06, without phonons or spin–orbit coupling, but for the values that name the coupling", "program": "dft", "known_error": "In our tests on 150 semiconductors to which it gave 1 to 4 eV, HSE06 missed the measured gap by 0.3 eV on average, and was up to about 1 eV too narrow in ionic ones."}, "notes": ["The change that spin–orbit coupling makes to the gap is from HSE06 made self-consistent with it.", "Coordinates of k are in the reciprocal axes of the conventional cell."], "structure": {"cell": {"a": 7.011, "b": 6.821, "c": 8.623, "beta": 107.68}, "sites": [["Tl", "2e", 0.229, 0.25, 0.4345], ["Sr", "2e", 0.2655, 0.25, 0.943], ["Ta", "2e", 0.7137, 0.25, 0.8088], ["S", "2e", 0.9051, 0.25, 0.073], ["S", "2e", 0.9081, 0.25, 0.6412], ["S", "4f", 0.4987, 0.0093, 0.2361]], "relaxed_in": "r²SCAN+rVV10", "starting_structure": "a calculated one from the Alexandria database"}, "values": {"band_gap_eV": 3.35, "gap_type": "direct", "valence_top_at": "Γ", "conduction_bottom_at": "Γ", "least_direct_gap_eV": 3.35, "band_gap_with_spin_orbit_eV": 3.33, "least_direct_gap_with_spin_orbit_eV": 3.33}, "ground_state": {"method": "r²SCAN+rVV10", "program": "dft", "energy_above_hull_meV_per_atom": 24, "band_gap_eV": 2.75, "band_gap_with_spin_orbit_eV": 2.72, "magnetic_order": "none"}, "notes_on_the_results": {"notes": ["The valence bands are as high at a point near k = (0.13, 0, 0), to within 0.01 eV."]}, "run_times": {"this_property": ["HSE06 single point with band energies, 2 runs (14 atoms): 10 s (12 k-points, bands at 1 k-point) and 22 s (24 k-points, bands at 6 k-points) on 16 vCPUs (Intel Xeon).", "HSE06+SOC single point with band energies (14 atoms, 12 k-points, bands at 1 k-point): 44 s on 16 vCPUs (AMD EPYC).", "Together these used 20 vCPU-minutes."]}}